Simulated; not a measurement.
{"material": "P-62m TaN(11-20) on I4/m Nb₅Te₄(110)", "family": "joints between two conductors", "design": {"substrate": "Nb5Te4", "film": "TaN", "fit": 1}, "method": "One abrupt interface between two stoichiometric slabs in vacuum, at 0 K, with the film strained to the substrate. Indices are on the axes of each space group's standard setting. Each crystal was relaxed beforehand in r²SCAN+rVV10 in VASP. The learned potential PET-MAD ranked its faces and endings, and with D3 chose the arrangement, and but for magnetic metals and some other magnets set the film's thinning and inner displacements and each slab's far face, which DFT holds as they are. r²SCAN+rVV10 in our DFT code (PAW, 480 eV, dipole correction) relaxed up to 6 Å on each side of the interface, and the same atoms of each slab alone, for up to three pairs of endings. The values are those of the pair with the highest work of separation less the cost of its two cuts, which is the potential's less what the bare slabs gain in DFT. That pair's bare film is then compared, by its shape, with a table, made once beforehand, of the substrates that this library's calculations relaxed for the same cut of its face. Here the most like of them lies clearly above the lowest in a cell that tiles this one, of those with no more paired anions. So the film is also started from that lowest slab, strained to fit, and relaxed and run in the same way as the search's. It ends 0.27 J/m² lower, so the work of separation, the film's bare levels and the contact potential are that film's.", "check_against_measurements": {"summary": "The works were compared with published values for 30 pairs. The 6 pairs of solid elements, whose values rest on estimated surface energies, were 0.27 J/m² off (root mean square), but the 24 of a metal on a carbide, nitride or boride, mostly measured as liquid drops and then raised by 28% (the median by which the solid metals' calculated surface energies exceed their liquids' measured surface tensions), were 1.3 J/m² too high on average, and their differences hardly beat predicting none (1.15 against 1.26 J/m²). The work functions of 41 faces, nearly all of elements, were 0.31 eV off, and 0.11 eV too low on average. Works between other compounds, and the distance, are unchecked. About a fifth of the library was added after this comparison: most of its magnets, ordered alloys and semimetals, every crystal of over 24 atoms, and those with Pr, Nd or a noble gas.", "properties": {"work of separation": {"bar": "missed, with an error in a change of 1.18 J/m², against a bar of 0.45 and 1.44 for predicting no change", "least_change_taken_as_resolved": "1.45 J/m²"}, "contact potential": {"bar": "missed, with an error in a change of 0.41 eV, against a bar of 0.30 and 0.82 for predicting no change", "least_change_taken_as_resolved": "0.45 eV"}}}, "warnings": ["Nothing tests how far the two crystals would react in time, or whether this interface could be grown. Other faces, endings or oxygen contents can give very different values."], "caution": "Some of these results are doubtful; see the notes after them.", "substrate": {"formula": "Nb5Te4", "space_group": "I4/m", "lattice_lengths_A": [10.336, 10.336, 3.685], "face": "(110)", "cells_in_the_ending": 1, "outer_planes_before_relaxing": "NbTe, Te at 0.9 Å, Nb at 2.0 Å, Nb at 2.5 Å", "on_the_relaxed_bare_face": "each element's outermost atom lies at a depth of 0.0 Å for Te and 0.7 Å for Nb", "bare_work_function_eV": 3.89}, "film": {"formula": "TaN", "space_group": "P-62m", "lattice_lengths_A": [5.193, 5.193, 2.905], "face": "(11-20)", "cells_in_the_ending": 1, "outer_planes_before_relaxing": "N₂, N at 0.5 Å, Ta₃ at 1.0 Å, N₂ at 2.6 Å", "on_the_relaxed_bare_face": "each element's outermost atom lies at a depth of 0.0 Å for N and 0.6 Å for Ta", "note": "The lattice lengths are the unstrained crystal's, and the bare levels the strained film's.", "bare_work_function_eV": 5.09}, "fit": "4 cells of TaN(11-20) on 4 of Nb₅Te₄(110), with [1-100] along [1-13], in 107.7 Å² and 192 atoms; the film is strained by +2.8% and +0.3% in the plane and −1.1% along its normal", "values": {"work_of_separation_J_per_m2": null, "shortest_distance_across_A": 2.12, "contact_potential_eV": 1.2}, "standard_errors": {}, "definitions": {"work_of_separation_J_per_m2": "The energy to part the interface into two relaxed slabs, with the film still strained.", "shortest_distance_across_A": "The shortest distance between an atom of the substrate and one of the film.", "contact_potential_eV": "The film's work function less the substrate's, on the bare faces that join."}, "search": ["Nb₅Te₄ ends, before relaxing and in one cell of its face, in NbTe, Te at 0.9 Å, Nb at 2.0 Å, Nb at 2.5 Å", "TaN ends, before relaxing and in one cell of its face, in N₂, N at 0.5 Å, Ta₃ at 1.0 Å, N₂ at 2.6 Å"], "other_endings": [], "bonding": "shortest distance across 2.12 Å (N–Nb, the film's atom first); contacts within 1.17 times their covalent radii and 0.7 Å of both atoms' shortest: N–Nb 5.6 per nm² at 2.12–2.42 Å, N–Te 0.9 per nm² at 2.30 Å, Ta–Te 1.9 per nm² at 3.15–3.34 Å", "structure": {"cell_A": [[5.527, 7.309, 0.0], [-9.212, 7.309, 0.0], [0.0, 0.0, 40.32]], "symbols": "Te Nb Te Nb Nb Nb Te Nb Te Te Nb Te Nb Nb Nb Te Nb Te Te Nb Te Nb Nb Nb Te Nb Te Te Nb Te Nb Nb Nb Te Nb Te Te Nb Te Nb Nb Nb Te Nb Te Te Nb Te Nb Nb Nb Te Nb Te Te Nb Te Nb Nb Nb Te Nb Te Te Nb Te Nb Nb Nb Te Nb Te Ta Ta Ta N N N Ta Ta Ta N N N Ta Ta Ta N N N Ta Ta Ta N N N Ta Ta Ta N N N Ta Ta Ta N N N Ta Ta Ta N N N Ta Ta Ta N N N Ta Ta Ta N N N Ta Ta Ta N N N Ta Ta Ta N N N Ta Ta Ta N N N Ta Ta Ta N N N Ta Ta Ta N N N Ta Ta Ta N N N Ta Ta Ta N N N Ta Ta Ta N N N Ta Ta Ta N N N Ta Ta Ta N N N Ta Ta Ta N N N", "substrate_atoms": 72, "positions_from_the_learned_potential_A": [[-3.68, 8.97, 7.31], [-3.69, 14.24, 8.01], [-1.84, 12.12, 8.08], [-1.84, 9.66, 9.43], [-3.68, 7.41, 9.96], [-3.68, 12.41, 10.29], [-3.68, 9.9, 11.59], [-1.84, 7.81, 12.1], [-1.84, 12.98, 12.38], [-1.84, 8.95, 14.63], [-7.37, 6.81, 14.91], [-3.7, 12.03, 15.32], [-3.64, 9.55, 16.67], [-5.48, 7.31, 17.13], [-1.98, 12.26, 17.5], [-1.83, 9.68, 18.91], [-3.87, 7.76, 19.95], [-3.58, 13.14, 19.54], [-0.0, 8.97, 7.31], [-5.53, 6.93, 8.01], [-3.69, 4.81, 8.08], [1.84, 9.66, 9.43], [-0.0, 7.41, 9.96], [-5.53, 5.1, 10.29], [0.0, 9.9, 11.59], [1.84, 7.81, 12.1], [-3.68, 5.67, 12.38], [1.84, 8.95, 14.63], [-3.68, 6.81, 14.91], [-5.54, 4.75, 15.47], [-0.02, 9.5, 16.69], [-1.84, 7.32, 17.1], [-3.52, 5.03, 17.46], [1.9, 9.8, 18.79], [0.21, 7.81, 19.93], [-5.56, 5.47, 19.37], [-7.37, 8.97, 7.31], [1.84, 6.93, 8.01], [-5.53, 12.12, 8.08], [-5.53, 9.66, 9.43], [-7.37, 7.41, 9.96], [1.84, 5.1, 10.29], [1.84, 2.59, 11.59], [-5.53, 7.81, 12.1], [3.68, 5.67, 12.38], [-5.53, 8.95, 14.63], [3.68, 6.81, 14.91], [1.84, 4.74, 15.5], [-7.36, 9.47, 16.7], [-3.67, 14.6, 17.06], [3.8, 5.1, 17.55], [-5.41, 9.88, 18.86], [-7.13, 7.82, 19.46], [1.7, 5.45, 19.48], [-1.84, 1.66, 7.31], [-1.84, 6.93, 8.01], [-0.0, 4.81, 8.08], [-0.0, 2.36, 9.43], [3.68, 7.41, 9.96], [-1.84, 5.1, 10.29], [-1.84, 2.59, 11.59], [-0.0, 0.5, 12.1], [-0.0, 5.67, 12.38], [-0.0, 1.64, 14.63], [0.0, 6.81, 14.91], [-1.84, 4.7, 15.25], [-1.84, 2.25, 16.64], [1.76, 7.26, 17.15], [-0.18, 4.93, 17.48], [-0.04, 2.35, 18.85], [3.48, 7.59, 19.42], [-1.87, 5.82, 19.5], [-1.14, 1.44, 33.01], [1.38, 7.19, 32.61], [-0.42, 4.86, 32.57], [1.63, 5.11, 32.82], [3.42, 7.45, 31.87], [-0.17, 2.75, 31.88], [1.62, 5.09, 30.4], [-1.38, 3.56, 30.27], [2.32, 8.45, 30.26], [-1.14, 1.44, 29.7], [0.56, 3.68, 29.32], [2.68, 6.5, 29.32], [-1.15, 1.43, 27.71], [1.38, 7.22, 27.72], [-0.46, 4.78, 27.72], [1.62, 5.09, 27.18], [3.3, 7.3, 26.73], [-0.07, 2.88, 26.73], [1.63, 5.1, 25.08], [-1.39, 3.57, 25.17], [2.32, 8.46, 25.15], [-1.15, 1.45, 24.56], [0.52, 3.62, 24.23], [2.75, 6.58, 24.19], [-1.14, 1.43, 22.52], [1.42, 7.23, 22.59], [-0.48, 4.73, 22.64], [1.63, 5.06, 22.36], [3.36, 7.28, 21.57], [-0.1, 2.92, 21.76], [-3.44, 3.27, 33.01], [-0.92, 9.02, 32.61], [-2.73, 6.68, 32.57], [-0.67, 6.94, 32.82], [1.12, 9.28, 31.87], [-2.47, 4.58, 31.88], [-0.68, 6.92, 30.4], [-3.69, 5.38, 30.27], [0.02, 10.28, 30.26], [-3.44, 3.26, 29.7], [-1.75, 5.51, 29.32], [0.38, 8.32, 29.32], [-3.45, 3.26, 27.71], [-0.92, 9.05, 27.72], [-2.76, 6.61, 27.72], [-0.69, 6.91, 27.18], [1.0, 9.13, 26.73], [-2.37, 4.7, 26.73], [-0.67, 6.93, 25.14], [-3.69, 5.39, 25.15], [0.0, 10.26, 25.14], [-3.45, 3.27, 24.53], [-1.75, 5.5, 24.21], [0.4, 8.37, 24.15], [-3.5, 3.19, 22.49], [-0.93, 9.05, 22.55], [-2.75, 6.61, 22.61], [-0.61, 6.92, 21.97], [0.9, 9.04, 21.54], [-2.41, 4.63, 21.83], [-5.74, 5.09, 33.01], [-3.23, 10.85, 32.61], [-5.03, 8.51, 32.57], [-2.97, 8.77, 32.82], [-1.19, 11.1, 31.87], [-4.78, 6.4, 31.88], [-2.99, 8.74, 30.4], [-5.99, 7.21, 30.27], [-2.28, 12.11, 30.26], [-5.75, 5.09, 29.7], [-4.05, 7.34, 29.32], [-1.92, 10.15, 29.32], [-5.75, 5.09, 27.71], [-3.22, 10.87, 27.72], [-5.06, 8.44, 27.72], [-2.99, 8.74, 27.18], [-1.3, 10.95, 26.73], [-4.67, 6.53, 26.73], [-3.0, 8.72, 25.14], [-6.0, 7.2, 25.14], [-2.29, 12.08, 25.17], [-5.76, 5.07, 24.52], [-4.08, 7.3, 24.17], [-1.93, 10.13, 24.19], [-5.75, 5.1, 22.47], [-3.2, 10.87, 22.62], [-5.09, 8.42, 22.59], [-3.05, 8.71, 21.9], [-1.34, 10.96, 21.76], [-4.56, 6.61, 21.64], [-8.05, 6.92, 33.01], [3.68, 5.37, 32.61], [1.88, 3.03, 32.57], [-5.28, 10.6, 32.82], [-3.49, 12.93, 31.87], [-7.08, 8.23, 31.88], [-5.29, 10.57, 30.4], [0.92, 1.73, 30.27], [4.62, 6.63, 30.26], [-8.05, 6.92, 29.7], [-6.35, 9.16, 29.32], [-4.23, 11.98, 29.32], [-8.06, 6.92, 27.71], [3.69, 5.39, 27.72], [1.85, 2.96, 27.72], [-5.29, 10.57, 27.18], [-3.61, 12.78, 26.73], [-6.98, 8.36, 26.73], [-5.31, 10.55, 25.08], [0.9, 1.72, 25.17], [4.63, 6.62, 25.18], [-8.05, 6.89, 24.57], [-6.44, 9.07, 24.17], [-4.19, 12.02, 24.24], [-8.04, 6.93, 22.55], [3.71, 5.4, 22.66], [1.8, 2.92, 22.61], [-5.33, 10.59, 22.28], [-3.6, 12.72, 21.84], [-7.02, 8.37, 21.54]], "relaxed_positions_A": [[-3.68, 8.97, 7.31], [-3.69, 14.24, 8.01], [-1.84, 12.12, 8.08], [-1.84, 9.66, 9.43], [-3.68, 7.41, 9.96], [-3.68, 12.41, 10.29], [-3.68, 9.9, 11.59], [-1.84, 7.81, 12.1], [-1.84, 12.98, 12.38], [-1.84, 8.95, 14.63], [-7.37, 6.81, 14.91], [-3.69, 12.03, 15.39], [-3.65, 9.55, 16.69], [-5.5, 7.28, 17.17], [-1.98, 12.25, 17.58], [-1.83, 9.65, 18.9], [-3.85, 7.7, 19.88], [-3.6, 13.13, 19.6], [-0.0, 8.97, 7.31], [-5.53, 6.93, 8.01], [-3.69, 4.81, 8.08], [1.84, 9.66, 9.43], [0.0, 7.41, 9.96], [-5.53, 5.1, 10.29], [0.0, 9.9, 11.59], [1.84, 7.81, 12.1], [-3.68, 5.67, 12.38], [1.84, 8.95, 14.63], [-3.68, 6.81, 14.91], [-5.54, 4.75, 15.53], [-0.02, 9.51, 16.69], [-1.85, 7.3, 17.11], [-3.56, 4.99, 17.54], [1.91, 9.77, 18.79], [0.19, 7.8, 19.87], [-5.56, 5.46, 19.46], [-7.37, 8.97, 7.31], [1.84, 6.93, 8.01], [-5.53, 12.12, 8.08], [-5.53, 9.66, 9.43], [-7.37, 7.41, 9.96], [1.84, 5.1, 10.29], [1.84, 2.59, 11.59], [-5.53, 7.81, 12.1], [3.68, 5.67, 12.38], [-5.53, 8.95, 14.63], [3.68, 6.81, 14.91], [1.86, 4.75, 15.55], [-7.37, 9.49, 16.69], [-3.68, 14.6, 17.07], [3.81, 5.06, 17.6], [-5.44, 9.83, 18.86], [-7.16, 7.78, 19.6], [1.72, 5.5, 19.49], [-1.84, 1.66, 7.31], [-1.84, 6.93, 8.01], [-0.0, 4.81, 8.08], [-0.0, 2.36, 9.43], [3.68, 7.41, 9.96], [-1.84, 5.1, 10.29], [-1.84, 2.59, 11.59], [0.0, 0.5, 12.1], [0.0, 5.67, 12.38], [0.0, 1.64, 14.63], [0.0, 6.81, 14.91], [-1.85, 4.71, 15.34], [-1.82, 2.26, 16.64], [1.8, 7.27, 17.16], [-0.15, 4.92, 17.54], [-0.02, 2.34, 18.86], [3.54, 7.62, 19.54], [-1.84, 5.79, 19.54], [-1.14, 1.42, 33.07], [1.37, 7.17, 32.68], [-0.43, 4.83, 32.64], [1.63, 5.09, 32.89], [3.41, 7.43, 31.94], [-0.18, 2.73, 31.95], [1.61, 5.07, 30.47], [-1.39, 3.53, 30.34], [2.32, 8.43, 30.33], [-1.15, 1.42, 29.77], [0.55, 3.66, 29.39], [2.68, 6.48, 29.39], [-1.15, 1.41, 27.78], [1.38, 7.2, 27.79], [-0.46, 4.76, 27.79], [1.61, 5.07, 27.24], [3.3, 7.28, 26.8], [-0.07, 2.85, 26.79], [1.62, 5.08, 25.2], [-1.38, 3.55, 25.23], [2.31, 8.42, 25.22], [-1.15, 1.42, 24.67], [0.54, 3.62, 24.28], [2.72, 6.52, 24.24], [-1.15, 1.42, 22.63], [1.4, 7.21, 22.64], [-0.47, 4.69, 22.67], [1.62, 5.05, 22.24], [3.35, 7.26, 21.64], [-0.08, 2.89, 21.8], [-3.45, 3.24, 33.07], [-0.93, 9.0, 32.68], [-2.73, 6.66, 32.64], [-0.68, 6.92, 32.89], [1.11, 9.26, 31.94], [-2.48, 4.55, 31.95], [-0.69, 6.89, 30.47], [-3.69, 5.36, 30.34], [0.01, 10.26, 30.33], [-3.45, 3.24, 29.77], [-1.75, 5.49, 29.39], [0.37, 8.3, 29.39], [-3.46, 3.24, 27.78], [-0.92, 9.02, 27.79], [-2.76, 6.59, 27.79], [-0.69, 6.89, 27.24], [0.99, 9.11, 26.8], [-2.38, 4.68, 26.79], [-0.68, 6.91, 25.21], [-3.69, 5.38, 25.21], [-0.0, 10.24, 25.21], [-3.46, 3.25, 24.65], [-1.75, 5.48, 24.25], [0.4, 8.33, 24.21], [-3.48, 3.19, 22.6], [-0.91, 9.05, 22.61], [-2.77, 6.59, 22.64], [-0.61, 6.94, 21.99], [0.92, 9.04, 21.61], [-2.4, 4.62, 21.85], [-5.75, 5.07, 33.07], [-3.23, 10.83, 32.68], [-5.04, 8.49, 32.64], [-2.98, 8.75, 32.89], [-1.19, 11.08, 31.94], [-4.78, 6.38, 31.95], [-2.99, 8.72, 30.47], [-6.0, 7.19, 30.34], [-2.29, 12.09, 30.33], [-5.75, 5.07, 29.77], [-4.05, 7.31, 29.39], [-1.93, 10.13, 29.39], [-5.76, 5.07, 27.78], [-3.23, 10.85, 27.79], [-5.07, 8.42, 27.79], [-2.99, 8.72, 27.24], [-1.31, 10.93, 26.8], [-4.68, 6.51, 26.79], [-3.0, 8.71, 25.22], [-5.99, 7.19, 25.21], [-2.3, 12.06, 25.22], [-5.76, 5.06, 24.64], [-4.08, 7.29, 24.22], [-1.93, 10.13, 24.24], [-5.78, 5.08, 22.58], [-3.22, 10.86, 22.66], [-5.08, 8.44, 22.63], [-3.06, 8.68, 21.95], [-1.35, 10.94, 21.8], [-4.58, 6.6, 21.72], [-8.05, 6.9, 33.07], [3.68, 5.35, 32.68], [1.87, 3.01, 32.64], [-5.28, 10.58, 32.89], [-3.5, 12.91, 31.94], [-7.09, 8.21, 31.95], [-5.3, 10.55, 30.47], [0.91, 1.71, 30.34], [4.62, 6.6, 30.33], [-8.06, 6.9, 29.77], [-6.36, 9.14, 29.39], [-4.23, 11.96, 29.39], [-8.06, 6.89, 27.78], [3.68, 5.37, 27.79], [1.84, 2.94, 27.79], [-5.3, 10.55, 27.24], [-3.61, 12.76, 26.8], [-6.98, 8.34, 26.79], [-5.31, 10.53, 25.21], [0.91, 1.71, 25.23], [4.62, 6.59, 25.23], [-8.05, 6.89, 24.67], [-6.4, 9.1, 24.23], [-4.22, 11.97, 24.28], [-8.05, 6.9, 22.64], [3.69, 5.35, 22.69], [1.81, 2.92, 22.65], [-5.33, 10.57, 22.15], [-3.63, 12.7, 21.86], [-7.02, 8.35, 21.64]], "largest_force_eV_per_A": 0.066}, "notes_on_the_results": {"warnings": ["Alone, the slab of TaN has rearranged, moving an atom of Ta by 1.5 Å. Its bare levels are that slab's, and the work is measured against it.", "The joined cell is the search's own, and wasn't started again from the lower bare film, so it may not be the lowest. A lower one would have a higher work, and could have another line-up and dipole.", "The comparison with measurements had each search's own bare slabs and joined cell, so it doesn't test a work that is found this way."], "why_null": "Values of work_of_separation_J_per_m2 that aren't known to be sound are left out."}, "run_times": ["structure search with the learned potential PET-MAD and D3 (192 atoms): 353 s on 16 vCPUs (AMD EPYC).", "r²SCAN+rVV10 relaxation of a slab in our DFT code, 3 runs (72 to 192 atoms): 75 to 889 s each on 16 vCPUs (AMD EPYC).", "r²SCAN+rVV10 single point of a slab in our DFT code (192 atoms): 399 s on 60 vCPUs (AMD EPYC).", "r²SCAN+rVV10 single point of a slab in our DFT code, 2 runs (72 to 120 atoms): 72 to 86 s each on 16 vCPUs (AMD EPYC).", "r²SCAN+rVV10 relaxation of the film that starts from the table's slab in our DFT code (120 atoms): 103 s on 16 vCPUs (Intel Xeon).", "r²SCAN+rVV10 single point of the film that starts from the table's slab in our DFT code (120 atoms): 113 s on 16 vCPUs (Intel Xeon)."]}